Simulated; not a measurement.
{"formula": "HfZrV4", "space_group": "F222", "property": "orbital make-up of the electronic states", "method": {"name": "r²SCAN, with Löwdin's projections of the states", "program": "our DFT code", "known_error": "In our tests on 61 crystals, our DFT code and VASP agreed within 0.05 eV on a centre and 1 point on a share nine times in ten, but another choice of orbitals often changes a share by 10 to 60% of itself, and typically moves a centre by 0.1 eV, or by 0.3 for an early metal's d and 0.7 for a metal's p."}, "notes": ["Our DFT code projects the states on free atoms' orbitals, made orthogonal by Löwdin's method, and our own script averages over energy, so counts and shares are approximate.", "A shell's centre is the mean energy of the middle 80% of its filled states, over all its element's atoms, and its marks are the means around their 10% and 90% points. Its count includes its share of the bonds, so a formally empty shell has one too.", "Energies are from the Fermi level, and states are counted down to −17 eV. A shell may have gaps between its marks, so its centre is a mean and needn't be a level. Weight in a distant band can pull a mark far out, and the centre too.", "Densities of states are of both spins, and are converged to about 5%, except beside narrow peaks and in dips. Those at the Fermi level are averaged over about 0.1 eV, so beside a steep edge they take in its tail.", "The rest of the states lies in shells that aren't named, such as most elements' outer s, or in no orbital, as between the atoms. Most metals' empty p shells aren't projected on, so their neighbours' counts and shares take in part of that weight.", "These states are calculated without spin–orbit coupling, which would split Hf 5d.", "The remaining notes are on the crystal's structure and ground state.", "r²SCAN can give a metal moments that are too large, or that the real one lacks, and can choose the wrong order."], "caution": "The crystal's structure or ground state is in some doubt; see the notes after the results.", "structure": {"cell": {"a": 6.838, "b": 7.723, "c": 7.737}, "sites": [["Hf", "4a", 0, 0, 0], ["Zr", "4c", 0.25, 0.25, 0.25], ["V", "16k", 0.125, 0.128, 0.6223]], "relaxed_in": "r²SCAN", "starting_structure": "a calculated one from the Materials Project"}, "values": {"filled_shells": {"Hf 5d": {"electrons_per_atom": 3.1, "centre_eV": -1.35, "lower_mark_eV": -2.9, "upper_mark_eV": -0.2}, "Zr 4d": {"electrons_per_atom": 3.2, "centre_eV": -1.35, "lower_mark_eV": -3.1, "upper_mark_eV": -0.3}, "V 3d": {"electrons_per_atom": 3.9, "centre_eV": -1.28, "lower_mark_eV": -2.7, "upper_mark_eV": -0.3}}, "states_at_the_fermi_level_per_eV_per_atom": 1.1, "mean_states_per_eV_per_atom_in_ranges_from_the_fermi_level": {"−1.5 to 0 eV": 1.74, "−0.3 to 0 eV": 1.43, "0 to 0.3 eV": 1.11, "0 to 1.5 eV": 0.86}, "shares_at_the_fermi_level_percent": {"V 3d": 56, "Hf 5d": 16, "Zr 4d": 15, "the rest": 14}, "states_at_the_fermi_level_per_eV_per_atom_of_its_element": {"Hf 5d": 1.06, "Zr 4d": 0.97, "V 3d": 0.91}}, "ground_state": {"method": "r²SCAN", "program": "our DFT code", "energy_above_hull_meV_per_atom": 49, "magnetic_order": "antiferromagnetic"}, "notes_on_the_results": {"notes": ["Within 1.5 eV of the Fermi level the density of states, per eV and atom and averaged over about 0.1 eV, is highest (2.04) at −0.65 eV. It stays above half of that from −1.68 to +0.18 eV, which reaches beyond those 1.5 eV. Within 1.5 eV of the Fermi level it is lowest (0.69) at +0.45 eV.", "The remaining notes are on the crystal's structure and ground state.", "The crystal's structure is within 0.1 Å of space group I-4m2.", "The crystal's relaxation began in space group F-43m with 6 atoms in the primitive cell, and didn't keep that symmetry.", "Against the structure on which the magnetic orders were first compared, the lowest one's relaxation strains the crystal by up to 8.1%."]}, "run_times": {"this_property": ["Our DFT code, r²SCAN single point with density of states (12 atoms, 245 k-points, 1,440-point k-mesh for the density of states, spin-polarised): 87 s on 16 vCPUs (AMD EPYC)."]}}